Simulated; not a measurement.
{"material": "La on N-terminated diamond(001)", "family": "contacts to diamond", "design": {"semiconductor": "diamond", "face": "(001)", "contact": "La", "termination": "N"}, "name": "La on N-terminated diamond(001)", "semiconductor": "diamond", "semiconductor_face": "(001)", "contact": "La", "contact_structure": "fcc", "contact_space_group": "Fm-3m", "spin": "none, so any magnetic order is left out", "terminating_element": "N", "segregated_element": null, "method": "Periodic cells of alternating semiconductor and contact, each with two interfaces and its own orientation of the contact, which takes the strain. The learned potential PET-MAD chose each cell's endings and arrangement. Our DFT code then relaxed all but the semiconductor's middle in r²SCAN (PAW, 480 eV). A barrier joins r²SCAN's Fermi level to the bulk's HSE06 band edges through the electrostatic potential in that middle, with spin–orbit coupling in the valence edge. It and the interface energy are means of the cell's two interfaces. The interface energy is against the bulk semiconductor and the strained contact, whose strain energy is the learned potential's, at the chemical potentials given, which are in the middle of any range that is left free, and against the pure element for any added atoms. That with no reservoir has each cell at the potentials that favour it least, of those that the two crystals allow. A relaxation has settled once its forces are under 0.12 eV/Å and the next step promises under 0.03 eV, or once they are under 0.35 eV/Å and two steps have gained under 0.03 eV.", "check_against_measurements": {"summary": "This method failed its comparison with measurements on such contacts. Against published hole barriers of 38 contacts on bare or terminated diamond, it was 0.62 eV off (root mean square), and 0.31 eV too high on average. The difference between two contacts or terminations was 0.66 eV off, which ties with the 0.67 eV of predicting none. Compounds and interface energies are unchecked. That comparison came before terminated faces were made to keep their order, and a rerun of most of those cases was no better. The calculated gap is 5.30 eV, against a measured 5.47 (as quoted by Baumann and Nemanich, Journal of Applied Physics 83, 2072, 1998). So these values are this method's, and aren't known to be a real contact's.", "properties": {}}, "notes": ["with one cell, the barrier is that of the arrangement found, and another search could give a different one", "every interface is clean and at 0 K; the search lets the outer 3 to 4 Å of each crystal mix, which for a reactive metal can take up most or all of the contact, as that may be only 11 Å thick", "the search is short and can miss the lowest arrangement, and the barriers have no image lowering or band bending", "the k-mesh is shifted to leave out the zone's centre, so states at a band's very edge aren't sampled; a negative barrier means that the Fermi level lies in the band, and its size is rough", "VASP supplied the band edges' small steps from the k-mesh to the true extrema, and the spin–orbit shift", "each face has one terminating atom for each of its outer atoms, and the search favoured arrangements that keep that layer on it under the contact"], "electron_barrier_eV": 3.36, "hole_barrier_eV": 1.93, "hse06_band_gap_eV": 5.3, "interface_energy_J_per_m2": 0.65, "interface_energy_with_no_reservoir_J_per_m2": 0.65, "values_are": "means over the cells", "cells_without_a_result": 0, "barrier_standard_error_eV": 0.17, "barrier_standard_error_is": "from the 0.17 eV by which such a contact's cells usually scatter", "chemical_potentials_against_the_elements_eV": {"C": 0.0, "La": 0.0}, "cells": [{"contact_face": "(100)", "contact_strains_percent": [-4.7, -4.7], "area_angstrom2": 25.4, "formula": "C72La10N8", "electron_barrier_eV": 3.36, "hole_barrier_eV": 1.93, "interface_energy_J_per_m2": 0.65, "k_mesh": [6, 6, 1], "largest_force_eV_per_angstrom": 0.157, "relaxation_settled": true, "thickest_mixed_layer_angstrom": 0.0, "contact_atoms": 10, "contact_atoms_over_3.6_angstrom_from_the_semiconductors": 6, "structure_from_the_learned_potential": {"lattice_angstrom": [[5.035, 0.0, 0.0], [0.0, 5.035, 0.0], [-1.236, -0.012, 32.527]], "species": ["La", "La", "La", "La", "N", "N", "N", "N", "C", "C", "C", "C", "C", "C", "C", "C", "C", "C", "C", "C", "C", "C", "C", "C", "C", "C", "C", "C", "C", "C", "C", "C", "C", "C", "C", "C", "C", "C", "C", "C", "C", "C", "C", "C", "C", "C", "C", "C", "C", "C", "C", "C", "C", "C", "C", "C", "C", "C", "C", "C", "C", "C", "C", "C", "C", "C", "C", "C", "C", "C", "C", "C", "C", "C", "C", "C", "C", "C", "C", "C", "N", "N", "N", "N", "La", "La", "La", "La", "La", "La"], "cartesian_positions_angstrom": [[2.53, 2.524, -13.898], [0.011, 5.042, -13.898], [-0.005, 2.515, -10.524], [2.513, 5.033, -10.524], [1.26, 1.262, -8.854], [3.778, 1.261, -8.853], [1.26, 3.779, -8.853], [3.777, 3.779, -8.854], [3.79, 0.002, -8.014], [3.766, 2.52, -8.012], [1.248, 5.038, -8.013], [1.271, 2.52, -8.014], [2.518, 2.52, -7.115], [5.036, 0.002, -7.114], [2.52, 0.001, -7.116], [0.002, 2.521, -7.114], [2.519, 3.78, -6.229], [5.036, 3.778, -6.228], [2.519, 1.259, -6.229], [0.001, 1.262, -6.228], [1.26, 3.778, -5.338], [3.777, 3.778, -5.337], [3.777, 1.26, -5.338], [1.261, 1.26, -5.337], [1.258, 2.519, -4.449], [3.777, 2.518, -4.449], [3.776, 5.038, -4.449], [1.26, 0.001, -4.449], [2.518, 2.518, -3.561], [2.518, 0.0, -3.561], [0.0, 2.518, -3.561], [0.0, 0.0, -3.561], [2.518, 3.777, -2.67], [2.518, 1.259, -2.67], [0.0, 3.777, -2.67], [0.0, 1.259, -2.67], [3.777, 1.259, -1.78], [3.777, 3.777, -1.78], [1.259, 1.259, -1.78], [1.259, 3.777, -1.78], [3.777, 2.518, -0.89], [3.777, 5.036, -0.89], [1.259, 2.518, -0.89], [1.259, 5.036, -0.89], [0.0, 0.0, 0.0], [0.0, 2.518, 0.0], [2.518, 0.0, 0.0], [2.518, 2.518, 0.0], [0.0, 1.259, 0.89], [0.0, 3.777, 0.89], [2.518, 1.259, 0.89], [2.518, 3.777, 0.89], [1.259, 3.777, 1.78], [1.259, 1.259, 1.78], [3.777, 3.777, 1.78], [3.777, 1.259, 1.78], [1.259, 0.0, 2.67], [1.259, 2.518, 2.67], [3.777, 0.0, 2.67], [3.777, 2.518, 2.67], [2.518, 2.518, 3.561], [2.518, 0.0, 3.561], [5.036, 2.518, 3.561], [5.036, 0.0, 3.561], [0.0, 3.778, 4.449], [5.036, 1.258, 4.448], [2.518, 1.258, 4.449], [2.52, 3.776, 4.449], [3.777, 3.776, 5.34], [3.778, 1.262, 5.338], [1.26, 1.259, 5.339], [1.26, 3.779, 5.338], [3.779, 2.519, 6.227], [3.778, 0.002, 6.224], [1.259, 5.036, 6.225], [1.263, 2.521, 6.226], [0.014, 2.519, 7.125], [2.509, 2.52, 7.126], [5.024, 0.002, 7.126], [2.531, 5.036, 7.124], [2.519, 1.26, 7.963], [5.04, 1.26, 7.963], [2.522, 3.778, 7.964], [0.002, 3.777, 7.963], [1.263, -0.003, 9.64], [3.781, 2.515, 9.64], [3.799, 5.029, 13.032], [1.281, 2.512, 13.032], [1.296, 5.034, 15.822], [3.813, 2.516, 15.822]]}, "structure_relaxed_in_r2scan": {"lattice_angstrom": [[5.035, 0.0, 0.0], [0.0, 5.035, 0.0], [-1.249, 0.01, 32.441]], "species": ["La", "La", "La", "La", "N", "N", "N", "N", "C", "C", "C", "C", "C", "C", "C", "C", "C", "C", "C", "C", "C", "C", "C", "C", "C", "C", "C", "C", "C", "C", "C", "C", "C", "C", "C", "C", "C", "C", "C", "C", "C", "C", "C", "C", "C", "C", "C", "C", "C", "C", "C", "C", "C", "C", "C", "C", "C", "C", "C", "C", "C", "C", "C", "C", "C", "C", "C", "C", "C", "C", "C", "C", "C", "C", "C", "C", "C", "C", "C", "C", "N", "N", "N", "N", "La", "La", "La", "La", "La", "La"], "cartesian_positions_angstrom": [[2.523, 2.519, -13.976], [0.005, 5.036, -13.976], [0.002, 2.523, -10.544], [2.519, 5.041, -10.543], [1.26, 1.264, -8.86], [3.778, 1.265, -8.86], [1.26, 3.782, -8.86], [3.778, 3.781, -8.86], [3.792, 0.006, -8.026], [3.762, 2.523, -8.027], [1.243, 5.041, -8.025], [1.275, 2.523, -8.025], [2.52, 2.52, -7.118], [5.036, 0.004, -7.117], [2.516, 0.002, -7.122], [-0.002, 2.522, -7.122], [2.52, 3.782, -6.233], [5.036, 3.779, -6.234], [2.519, 1.258, -6.236], [-0.0, 1.265, -6.234], [1.259, 3.779, -5.34], [3.778, 3.776, -5.339], [3.777, 1.262, -5.341], [1.26, 1.258, -5.341], [1.261, 2.519, -4.452], [3.775, 2.518, -4.449], [3.779, 5.037, -4.453], [1.257, 0.0, -4.451], [2.518, 2.518, -3.561], [2.518, 0.0, -3.561], [0.0, 2.518, -3.561], [0.0, 0.0, -3.561], [2.518, 3.777, -2.67], [2.518, 1.259, -2.67], [0.0, 3.777, -2.67], [0.0, 1.259, -2.67], [3.777, 1.259, -1.78], [3.777, 3.777, -1.78], [1.259, 1.259, -1.78], [1.259, 3.777, -1.78], [3.777, 2.518, -0.89], [3.777, 5.036, -0.89], [1.259, 2.518, -0.89], [1.259, 5.036, -0.89], [0.0, 0.0, 0.0], [0.0, 2.518, 0.0], [2.518, 0.0, 0.0], [2.518, 2.518, 0.0], [0.0, 1.259, 0.89], [0.0, 3.777, 0.89], [2.518, 1.259, 0.89], [2.518, 3.777, 0.89], [1.259, 3.777, 1.78], [1.259, 1.259, 1.78], [3.777, 3.777, 1.78], [3.777, 1.259, 1.78], [1.259, 0.0, 2.67], [1.259, 2.518, 2.67], [3.777, 0.0, 2.67], [3.777, 2.518, 2.67], [2.518, 2.518, 3.561], [2.518, 0.0, 3.561], [5.036, 2.518, 3.561], [5.036, 0.0, 3.561], [-0.001, 3.776, 4.453], [5.037, 1.257, 4.45], [2.517, 1.259, 4.451], [2.519, 3.777, 4.451], [3.776, 3.775, 5.345], [3.779, 1.259, 5.343], [1.257, 1.257, 5.345], [1.261, 3.777, 5.343], [3.778, 2.516, 6.231], [3.778, -0.001, 6.226], [1.26, 5.034, 6.234], [1.261, 2.518, 6.225], [0.02, 2.518, 7.134], [2.502, 2.519, 7.132], [5.019, 0.001, 7.133], [2.537, 5.035, 7.134], [2.521, 1.26, 7.967], [5.04, 1.259, 7.967], [2.523, 3.777, 7.968], [0.002, 3.778, 7.966], [1.264, -0.0, 9.651], [3.782, 2.518, 9.651], [3.791, 5.046, 13.088], [1.274, 2.528, 13.088], [1.275, 5.048, 15.779], [3.792, 2.53, 15.779]]}}], "run_times": ["structure search with the learned potential PET-MAD, 4 runs (90 to 222 atoms): 827 to 1,929 s each on 16 vCPUs (AMD EPYC).", "r²SCAN relaxation in our DFT code (90 atoms): 108 s on 16 vCPUs (AMD EPYC).", "r²SCAN single point in our DFT code (90 atoms): 121 s on 16 vCPUs (Intel Xeon)."]}